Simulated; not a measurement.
{"formula": "Cu2ZnSiS4", "space_group": "Pmn2_1", "property": "the band gap in LAK, TASK, mTASK or HLE17, semilocal stand-ins for a hybrid", "method": {"name": "a meta-GGA made for gaps, starting from the crystal as relaxed in r²SCAN", "program": "VASP 6.6.1", "settings": {"functional": "TASK"}, "run_in": "TASK", "in_general": "Each meta-GGA is self-consistent on the ground state's structure and magnetic order, without spin–orbit coupling. Against measured gaps, our mean signed errors for s–p semiconductors and for insulators over 4.5 eV were: TASK +0.1 and −0.5 eV, mTASK +0.4 and +0.5, LAK −0.2 and −2.4, HLE17 −0.3 and −1.7, and r²SCAN −0.6 and −2.5. All were low for oxides with empty d shells, and TASK averaged −0.7 in oxides and fluorides. VASP gives the levels, and our own scripts find the band edges. Any check in GPAW calls Libxc through a wrapper of our own for LAK and HLE17, and makes some of its PAW files afresh."}, "structure": {"cell": {"a": 7.311, "b": 6.41, "c": 6.116}, "sites": [["Cu", "4b", 0.248, 0.1717, 0], ["Zn", "2a", 0, 0.3483, 0.4908], ["Si", "2a", 0, 0.6702, 0.9897], ["S", "2a", 0, 0.3553, 0.8738], ["S", "2a", 0, 0.6804, 0.3405], ["S", "4b", 0.2371, 0.8341, 0.8712]], "relaxed_in": "r²SCAN", "starting_structure": "a measured one from the Crystallography Open Database"}, "values": {"band_gap_in_TASK_in_eV": 2.51, "excess_of_the_least_direct_gap_over_the_band_gap_in_TASK_in_eV": 0}, "notes_on_the_results": {"notes": ["Band gap in TASK, by VASP, on the structure that r²SCAN gave: 2.51 eV, direct, at Γ.", "Band gap in r²SCAN itself, by our DFT code in the ground state: 1.79 eV, direct, at Γ."]}, "run_times": {"this_calculation": ["VASP, TASK ground state and band-edge search (16 atoms, 36 k-points): 13 min on 16 vCPUs (AMD EPYC)."]}}